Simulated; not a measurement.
{"formula": "Y4CoBi", "space_group": "P2_1/c", "property": "relaxed structure and formation energy", "method": {"name": "r²SCAN", "program": "our DFT code", "known_error": "On magnetic metals in our tests, it missed measured formation enthalpies by 0.08 eV per atom and volumes by 2% on average. Its competing phases and elements may have used any of our builds. Put on one zero, their energies agreed within 0.13 meV per atom in nine of ten, but about one magnetic run in fifty ended in another state."}, "notes": ["The values with spin–orbit coupling rest on a further run, with no atom moved and the spins started along c. All the others leave it out. In our tests on six compounds, our DFT code and VASP differed by 0.01 eV per atom on average in the coupling's effect on the formation energy.", "The hull is built from a list of measured and predicted phases of these elements, in the same method. Most of those were relaxed by a learned potential and then loosely by DFT, which in a few left the potential's cell as it was.", "In our tests the cohesive energies of 22 transition metals missed by 0.4 eV per atom on average, and a compound carries its elements' errors in proportion.", "Without spin–orbit coupling, which lowers free atoms of Tl, Pb, Bi and Po, the cohesive energy is too high.", "The states at the Fermi level are averaged over about 0.1 eV.", "A label such as Y1 counts that element's sites, in the structure's order.", "The formation energy is relative to hcp Y (ferromagnetic in r²SCAN, unlike the real metal; the moments lower that metal by about 40 meV per Y atom), ferromagnetic fcc Co (lower in r²SCAN than its usual form) and rhombohedral Bi.", "Our list of phases has no other structure of this formula, so none was compared.", "r²SCAN puts the magnetic metals Cr, Fe and Co too low in energy beside many of their compounds, so one that has been made can seem unstable, most of all where that element is among its competing phases. In our tests, the formation energies of CoSb, Co₂P, Zr₂Co, HfCo₂, FeGe, FeSi and Cr₃Si lay about 0.1 to 0.2 eV per atom above measured ones, but those of Pt's alloys with Cr or Fe (CrPt₃, FePt, FePt₃ and Fe₃Pt) lay about as far below.", "r²SCAN can give a metal moments that are too large, or that the real one lacks, and can choose the wrong order."], "caution": "Some of these results are doubtful; see the notes after them.", "structure": {"cell": {"a": 8.17, "b": 19.063, "c": 11.691, "beta": 134.2}, "sites": [["Y", "4e", 0.1392, 0.0664, 0.1172], ["Y", "4e", 0.1452, 0.7174, 0.627], ["Y", "4e", 0.2345, 0.6402, 0.3899], ["Y", "4e", 0.2394, 0.0483, 0.8717], ["Y", "4e", 0.2619, 0.5529, 0.1243], ["Y", "4e", 0.2878, 0.1407, 0.6322], ["Y", "4e", 0.3403, 0.2083, 0.3726], ["Y", "4e", 0.354, 0.562, 0.8673], ["Co", "4e", 0.1564, 0.0639, 0.3729], ["Co", "4e", 0.3979, 0.5418, 0.6314], ["Bi", "4e", 0.1016, 0.6894, 0.8772], ["Bi", "4e", 0.4003, 0.1917, 0.1231]], "relaxed_in": "r²SCAN", "before_relaxation": {"source": "a calculated one from the Alexandria database", "space_group": "Pnma", "cell": {"a": 8.389, "b": 3.914, "c": 19.706}, "sites": [["Y", "4c", 0.0269, 0.25, 0.0671], ["Y", "4c", 0.3538, 0.25, 0.9541], ["Y", "4c", 0.3703, 0.25, 0.1443], ["Y", "4c", 0.4472, 0.25, 0.7151], ["Co", "4c", 0.2296, 0.25, 0.5525], ["Bi", "4c", 0.2512, 0.25, 0.3147]]}}, "values": {"formation_energy_eV_per_atom": -0.391, "energy_above_hull_meV_per_atom": 54, "cohesive_energy_eV_per_atom": 4.31, "band_gap_eV": 0.0, "states_at_fermi_level_per_eV_per_atom": 0.41, "unenhanced_sommerfeld_coefficient_mJ_per_K2_per_mol_of_atoms": 0.96, "density_g_per_cm3": 6.35, "volume_Å3_per_atom": 27.19, "magnetic_order": "ferrimagnetic", "kind_of_order_is_decided_in_this_method": true, "net_moment_μB_per_formula_unit": 1.84, "formation_energy_with_spin_orbit_eV_per_atom": -0.379, "band_gap_with_spin_orbit_eV": 0.0, "states_at_fermi_level_with_spin_orbit_per_eV_per_atom": 0.41, "dimensions_of_bonding": 3, "is_polar": false, "nearest_neighbours_Å": {"Y–Co": 2.81, "Y–Bi": 3.17}, "neighbours": {"Y1": "3 Co (1 at 2.87, 1 at 2.89 and 1 at 3.18 Å), 1 Bi at 3.17 Å and 7 Y at 3.22 to 3.55 Å", "Y2": "4 Bi at 3.19 to 3.24 Å and 6 Y at 3.55 to 3.77 Å", "Y3 and Y6": "2 Co at 2.81 to 2.84 Å (96 to 98° apart), 2 Bi at 3.24 to 3.40 Å and 8 Y at 3.28 to 3.83 Å", "Y4": "3 Co (1 at 2.89, 1 at 2.99 and 1 at 3.21 Å), 2 Bi at 3.49 and 3.53 Å and 7 Y at 3.51 to 3.60 Å", "Y5": "3 Co (1 at 2.84, 1 at 3.29 and 1 at 3.45 Å), 2 Bi at 3.40 and 3.46 Å and 8 Y at 3.54 to 3.77 Å", "Y7": "1 Co at 3.14 Å, 4 Bi at 3.23 to 3.30 Å and 6 Y at 3.48 to 3.83 Å", "Y8": "3 Co (1 at 2.88, 1 at 2.92 and 1 at 3.04 Å), 7 Y at 3.24 to 3.59 Å and 1 Bi at 3.24 Å", "Co1": "9 Y at 2.82 to 3.45 Å", "Co2": "8 Y at 2.81 to 3.18 Å", "Bi1 and Bi2": "9 Y at 3.17 to 3.53 Å"}, "lowest_mixture_of_other_formulas": [{"formula": "Y5CoBi2", "space_group": "Pnma", "share_of_atoms": 0.593, "formation_energy_eV_per_atom": -0.633, "structure_is_by_analogy": true}, {"formula": "Y12Co5Bi", "space_group": "Immm", "share_of_atoms": 0.333, "formation_energy_eV_per_atom": -0.211, "structure_is_from": "the Materials Project"}, {"formula": "Y", "share_of_atoms": 0.074}], "energy_above_that_mixture_meV_per_atom": 54}, "notes_on_the_results": {"notes": ["DFT reaches this structure both by itself and after a learned potential has taken the relaxation's first steps. No distortion of lower symmetry was looked for, except any that an order of spins or orbitals brings, so the crystal may be unstable against one.", "The crystal's relaxation began in space group Pnma with 24 atoms in the primitive cell, and didn't keep that symmetry.", "Against the structure on which the magnetic orders were first compared, the lowest one's relaxation strains the crystal by up to 2.8% and shifts atoms by up to 0.40 Å."]}, "run_times": {"relaxation_and_ground_state": ["The learned potential PET-OMat, first guess at the structure, which DFT may not use (24 atoms): 7 s on 4 vCPUs (AMD EPYC).", "Our DFT code, r²SCAN single point, 2 runs (24 atoms, 16 k-points, spin-polarised): 66 to 67 s each on 4 vCPUs (Intel Xeon).", "Our DFT code, r²SCAN single point, 24 runs: from 17 s (24 atoms, 56 k-points, light settings) to 7.1 min (48 atoms, 80 k-points, spin-polarised) on 16 vCPUs, summing to 65 min.", "Our DFT code, r²SCAN relaxation, 6 runs (spin-polarised): from 59 s (24 atoms, 30 k-points, 6 steps) to 14 min (48 atoms, 32 k-points, 11 steps) on 16 vCPUs (Intel Xeon), summing to 38 min.", "Our DFT code, r²SCAN single point with band energies, 4 runs (48 atoms, 80 k-points, spin-polarised): from 6.5 min (bands at 27 k-points) to 14 min (bands at 94 k-points) on 16 vCPUs (Intel Xeon), summing to 40 min.", "Our DFT code, r²SCAN single point with density of states (48 atoms, 16 k-points, 128-point k-mesh for the density of states, spin-polarised): 4.0 min on 16 vCPUs (Intel Xeon).", "Our DFT code, r²SCAN+SOC single point with density of states (48 atoms, 16 k-points, 128-point k-mesh for the density of states): 24 min on 16 vCPUs (Intel Xeon).", "Together these used 46 vCPU-hours."]}}